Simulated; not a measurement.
{"material": "amorphous P₀.₅Sc₀.₅O₁.₂₂N₀.₅₂ on 4H-SiC", "family": "amorphous insulators on GaN and silicon carbide", "design": {"channel": "4H-SiC", "host": "P", "guest": "Sc", "share": 0.5, "nitrogen": 0.3}, "what": "one cell of amorphous P₀.₅Sc₀.₅O₁.₂₂N₀.₅₂", "formula": "Sc21N22O51P21", "method": "Quenched from the melt with the learned potential PET-MAD, which also gave the vibrations, and relaxed with its cell in r²SCAN (our DFT code). The gap with vibrations is from one snapshot, so its difference from the gap at rest is noisy. A gap is at Γ. It passes over one filled level for every 20 anions, and up to as many empty ones that are spread over fewer than ten atoms. The optical permittivity is from r²SCAN in VASP.", "check_against_measurements": {"summary": "Barriers for holes were compared with 18 photoemission values from three groups, mostly of simple oxides on GaN. A change of insulator within one group's values was 0.63 eV off, against 1.03 eV for predicting no change, but among the metal oxides alone it was hardly better than predicting no change. Barriers for electrons failed the same check (1.6 eV off, no better than no change), and oxynitrides, the interface's own dipole and the other properties are unchecked.", "properties": {"barrier for holes": {"bar": "missed, with an error in a change of 0.63 eV, where 0.5 was allowed and predicting no change gives 1.03", "least_change_taken_as_resolved": "0.65 eV"}}, "failed": {"barrier for electrons": "an error in a change of 1.63 eV, against a bar of 0.50 and 1.60 for predicting no change"}}, "caveats": ["The hybrid's gaps of these glasses can miss those of real films by about 2 eV either way. Silica's is 9.9 eV against a measured 8.9 (Afanas'ev and Stesmans, 2000), and MgO's barriers on GaN are 2.3 eV for holes and 0.1 for electrons, against a measured 1.2 and 2.8 (Supardan and colleagues, 2019)."], "caution": "Some of these results are doubtful; see the notes after them.", "quench_ps": 14.4, "partly_crystallised": false, "density_g_cm3": 2.857, "optical_permittivity_zz": 3.282, "gap_ev": {"r2scan": 3.832, "hse06": 5.007, "dielectric_dependent_pbe0": 6.326, "dielectric_dependent_pbe0_with_vibrations": 6.085}, "cations": {"P": {"anions_around": 4.0, "median_bond_angstrom": 1.577}, "Sc": {"anions_around": 5.81, "median_bond_angstrom": 2.133}}, "largest_force_left_ev_angstrom": 0.056, "structure_from_learned_potential": {"lattice_angstrom": [[11.694, 0.0, 0.0], [0.0, 11.694, 0.0], [0.0, 0.0, 11.694]], "sites_fractional": [["Sc", 0.6563, 0.6204, 0.3919], ["P", 0.9367, 0.835, 0.0907], ["P", 0.7456, 0.1984, 0.9213], ["P", 0.3152, 0.249, 0.5432], ["Sc", 0.4958, 0.8834, 0.7338], ["O", 0.4979, 0.0598, 0.314], ["O", 0.9194, 0.3123, 0.1067], ["N", 0.1084, 0.8525, 0.7907], ["Sc", 0.497, 0.0723, 0.9371], ["O", 0.316, 0.8746, 0.7088], ["O", 0.6889, 0.6158, 0.2076], ["N", 0.6539, 0.5888, 0.8139], ["P", 0.606, 0.5923, 0.9485], ["O", 0.8306, 0.0053, 0.4488], ["O", 0.1975, 0.3282, 0.0157], ["O", 0.3438, 0.2533, 0.1614], ["O", 0.242, 0.687, 0.5655], ["O", 0.4947, 0.0613, 0.0997], ["O", 0.3012, 0.5298, 0.3613], ["P", 0.415, 0.4298, 0.6955], ["O", 0.2677, 0.5343, 0.9134], ["Sc", 0.55, 0.9248, 0.4119], ["P", 0.7494, 0.5202, 0.137], ["P", 0.652, 0.3729, 0.3234], ["O", 0.9322, 0.8664, 0.2146], ["O", 0.3188, 0.5121, 0.6545], ["Sc", 0.9888, 0.4682, 0.6211], ["N", 0.4702, 0.5914, 0.9668], ["O", 0.8556, 0.1313, 0.8883], ["P", 0.3873, 0.4902, 0.9279], ["O", 0.1199, 0.1815, 0.1759], ["Sc", 0.6478, 0.8016, 0.1805], ["Sc", 0.9982, 0.9833, 0.8451], ["O", 0.2895, 0.8025, 0.9112], ["O", 0.0611, 0.5102, 0.0241], ["N", 0.8801, 0.5489, 0.1309], ["N", 0.1157, 0.5684, 0.7155], ["Sc", 0.6294, 0.1071, 0.2022], ["N", 0.2221, 0.171, 0.6106], ["Sc", 0.3987, 0.2101, 0.3222], ["O", 0.4869, 0.7004, 0.7231], ["Sc", 0.8815, 0.0198, 0.2885], ["N", 0.7993, 0.0126, 0.6677], ["P", 0.9596, 0.5954, 0.0336], ["Sc", 0.3796, 0.9632, 0.2183], ["N", 0.7395, 0.3656, 0.4261], ["O", 0.6758, 0.8432, 0.7529], ["O", 0.4521, 0.0782, 0.7493], ["N", 0.6947, 0.5087, 0.0082], ["Sc", 0.0803, 0.3446, 0.1559], ["P", 0.159, 0.0724, 0.2385], ["O", 0.9865, 0.9249, 0.0122], ["O", 0.8163, 0.3957, 0.6319], ["N", 0.7342, 0.393, 0.2044], ["O", 0.1826, 0.3023, 0.7723], ["O", 0.4894, 0.8825, 0.5646], ["P", 0.7728, 0.0693, 0.5459], ["Sc", 0.3325, 0.8308, 0.5266], ["O", 0.3787, 0.8772, 0.3741], ["O", 0.8075, 0.8074, 0.5858], ["N", 0.8828, 0.8486, 0.7945], ["O", 0.6235, 0.7208, 0.9896], ["O", 0.5, 0.9066, 0.9033], ["N", 0.2857, 0.3219, 0.4336], ["N", 0.1435, 0.489, 0.5144], ["Sc", 0.1237, 0.4441, 0.8652], ["O", 0.4756, 0.8279, 0.1466], ["O", 0.1268, 0.4075, 0.307], ["P", 0.7453, 0.3162, 0.5505], ["Sc", 0.8138, 0.4807, 0.8222], ["P", 0.1144, 0.2233, 0.6813], ["N", 0.8155, 0.1977, 0.5664], ["O", 0.6282, 0.2998, 0.6085], ["N", 0.4335, 0.4164, 0.826], ["O", 0.7629, 0.3098, 0.8479], ["O", 0.6115, 0.7747, 0.3492], ["O", 0.2124, 0.9815, 0.1581], ["P", 0.5806, 0.6152, 0.6956], ["Sc", 0.7728, 0.7504, 0.8914], ["P", 0.2023, 0.5708, 0.609], ["Sc", 0.0075, 0.7076, 0.772], ["O", 0.4064, 0.1597, 0.4984], ["N", 0.9067, 0.6217, 0.9083], ["O", 0.8211, 0.6396, 0.4543], ["O", 0.2473, 0.0077, 0.8609], ["O", 0.361, 0.2054, 0.9483], ["N", 0.3968, 0.3059, 0.6436], ["N", 0.8796, 0.6147, 0.6732], ["O", 0.3952, 0.4033, 0.0332], ["O", 0.6408, 0.1366, 0.8717], ["O", 0.9668, 0.4024, 0.7952], ["N", 0.6614, 0.6404, 0.5891], ["P", 0.2367, 0.88, 0.8187], ["P", 0.7979, 0.6679, 0.5801], ["P", 0.8052, 0.2678, 0.1535], ["Sc", 0.2989, 0.1511, 0.7864], ["N", 0.0454, 0.1313, 0.7506], ["O", 0.6395, 0.0636, 0.5217], ["O", 0.0576, 0.0333, 0.3097], ["O", 0.523, 0.4988, 0.6483], ["N", 0.8042, 0.1729, 0.2477], ["N", 0.7197, 0.2198, 0.0533], ["O", 0.7007, 0.9552, 0.2321], ["P", 0.3208, 0.2902, 0.0414], ["P", 0.2166, 0.4441, 0.3985], ["O", 0.8114, 0.8053, 0.0532], ["O", 0.0316, 0.2954, 0.6089], ["P", 0.792, 0.8834, 0.6999], ["Sc", 0.5302, 0.1652, 0.6232], ["Sc", 0.4391, 0.7767, 0.9913], ["Sc", 0.8942, 0.2324, 0.7352], ["O", 0.267, 0.0973, 0.3146], ["O", 0.0104, 0.7187, 0.0761], ["O", 0.5751, 0.2676, 0.2975], ["O", 0.5746, 0.4765, 0.3398]]}, "structure_after_r2scan": {"lattice_angstrom": [[11.806, 0.114, 0.0], [0.114, 11.384, 0.025], [0.0, 0.025, 11.757]], "sites_fractional": [["Sc", 0.6617, 0.6097, 0.3965], ["P", 0.9365, 0.8331, 0.095], ["P", 0.7541, 0.1925, 0.922], ["P", 0.3133, 0.2448, 0.5432], ["Sc", 0.4936, 0.8873, 0.7401], ["O", 0.495, 0.0568, 0.3148], ["O", 0.9212, 0.3044, 0.1134], ["N", 0.1092, 0.8517, 0.7975], ["Sc", 0.5071, 0.0759, 0.9424], ["O", 0.3154, 0.8776, 0.7143], ["O", 0.6975, 0.6169, 0.209], ["N", 0.6527, 0.5888, 0.8124], ["P", 0.6061, 0.5929, 0.9464], ["O", 0.8443, 0.9951, 0.4526], ["O", 0.1999, 0.3283, 0.0162], ["O", 0.3449, 0.253, 0.1632], ["O", 0.2403, 0.6945, 0.5669], ["O", 0.504, 0.0604, 0.1023], ["O", 0.2915, 0.531, 0.3501], ["P", 0.4137, 0.4277, 0.6932], ["O", 0.2674, 0.5374, 0.9093], ["Sc", 0.5518, 0.9221, 0.4148], ["P", 0.7513, 0.5183, 0.1346], ["P", 0.6438, 0.378, 0.3179], ["O", 0.9313, 0.8543, 0.2202], ["O", 0.3178, 0.5116, 0.6503], ["Sc", 0.9886, 0.4704, 0.6193], ["N", 0.471, 0.5919, 0.9603], ["O", 0.8643, 0.1244, 0.8891], ["P", 0.386, 0.4908, 0.9245], ["O", 0.1239, 0.1786, 0.1698], ["Sc", 0.647, 0.7972, 0.1861], ["Sc", 0.0026, 0.988, 0.8551], ["O", 0.2899, 0.8109, 0.9177], ["O", 0.0602, 0.5052, 0.0198], ["N", 0.8816, 0.541, 0.1268], ["N", 0.1149, 0.5701, 0.7131], ["Sc", 0.6307, 0.1039, 0.2077], ["N", 0.2227, 0.1662, 0.6117], ["Sc", 0.3957, 0.2094, 0.3234], ["O", 0.4858, 0.7026, 0.7161], ["Sc", 0.8843, 0.0126, 0.2913], ["N", 0.7913, 0.0308, 0.6647], ["P", 0.9583, 0.5924, 0.031], ["Sc", 0.3799, 0.9559, 0.2246], ["N", 0.72, 0.393, 0.43], ["O", 0.6747, 0.8583, 0.7596], ["O", 0.4603, 0.0804, 0.7528], ["N", 0.6949, 0.5078, 0.008], ["Sc", 0.0795, 0.3462, 0.1546], ["P", 0.1606, 0.0682, 0.2365], ["O", 0.9864, 0.9295, 0.0238], ["O", 0.813, 0.396, 0.6295], ["N", 0.7329, 0.3899, 0.2036], ["O", 0.1767, 0.2944, 0.7739], ["O", 0.4867, 0.9072, 0.5712], ["P", 0.7768, 0.0723, 0.5332], ["Sc", 0.3328, 0.84, 0.5334], ["O", 0.3824, 0.8714, 0.3808], ["O", 0.7994, 0.8171, 0.5926], ["N", 0.8813, 0.8607, 0.7967], ["O", 0.6223, 0.7231, 0.9897], ["O", 0.4974, 0.9071, 0.9084], ["N", 0.2839, 0.3222, 0.4354], ["N", 0.1422, 0.4949, 0.5118], ["Sc", 0.1227, 0.444, 0.861], ["O", 0.4775, 0.8239, 0.1527], ["O", 0.1211, 0.4033, 0.3086], ["P", 0.7423, 0.3215, 0.5444], ["Sc", 0.8163, 0.4802, 0.8196], ["P", 0.1117, 0.2166, 0.6793], ["N", 0.8206, 0.2039, 0.5379], ["O", 0.6321, 0.2875, 0.6064], ["N", 0.4287, 0.4105, 0.8237], ["O", 0.7674, 0.3055, 0.8462], ["O", 0.6103, 0.767, 0.3548], ["O", 0.2163, 0.9725, 0.1605], ["P", 0.5806, 0.614, 0.6943], ["Sc", 0.7721, 0.7583, 0.895], ["P", 0.2005, 0.575, 0.6072], ["Sc", 0.0053, 0.712, 0.7733], ["O", 0.403, 0.1525, 0.4967], ["N", 0.9045, 0.6242, 0.9081], ["O", 0.8229, 0.6473, 0.4595], ["O", 0.2394, 0.019, 0.8558], ["O", 0.3652, 0.2025, 0.953], ["N", 0.3973, 0.2998, 0.6422], ["N", 0.8778, 0.6195, 0.6763], ["O", 0.395, 0.405, 0.0323], ["O", 0.6527, 0.1266, 0.8746], ["O", 0.9683, 0.4061, 0.7912], ["N", 0.662, 0.6403, 0.5901], ["P", 0.2353, 0.8853, 0.8223], ["P", 0.7959, 0.6741, 0.5836], ["P", 0.8069, 0.2621, 0.1563], ["Sc", 0.3104, 0.1611, 0.7865], ["N", 0.0359, 0.1242, 0.7398], ["O", 0.6475, 0.0645, 0.5021], ["O", 0.0587, 0.0302, 0.3052], ["O", 0.5224, 0.4952, 0.6477], ["N", 0.8027, 0.1689, 0.2537], ["N", 0.7282, 0.2136, 0.0535], ["O", 0.7019, 0.9492, 0.244], ["P", 0.3219, 0.2903, 0.0436], ["P", 0.211, 0.4456, 0.3957], ["O", 0.8126, 0.8082, 0.0546], ["O", 0.0324, 0.2949, 0.6066], ["P", 0.7887, 0.8974, 0.7047], ["Sc", 0.5319, 0.152, 0.6144], ["Sc", 0.4361, 0.7773, 0.9977], ["Sc", 0.8855, 0.2175, 0.7194], ["O", 0.2651, 0.095, 0.3145], ["O", 0.0105, 0.7146, 0.075], ["O", 0.5749, 0.2657, 0.3018], ["O", 0.5641, 0.4843, 0.3195]]}, "notes_on_the_results": {"known_limit": "Against 12 measured cases on GaN and SiC, ten of this method's conduction edges were within about 0.8 eV, as often high as low. MgO's was about 3 eV too low, and that of an oxide of Al and Ti 1.5 eV too high. So a change in the barrier for electrons between insulators was no better than predicting none. "}, "run_times": ["r²SCAN and HSE06 on the channel's crystal in our DFT code (8 atoms): 8 s on 16 vCPUs (Intel Xeon).", "melt, quench and vibrations of the glass with PET-MAD, 6 runs (115 atoms): 2,564 to 2,860 s each on 4 vCPUs (AMD EPYC).", "r²SCAN relaxation of the glass in our DFT code, 6 runs (115 atoms): 207 to 854 s each on 16 vCPUs (AMD EPYC, Intel Xeon).", "levels of the glass in our DFT code, once with HSE06 and twice with dielectric-dependent PBE0, 6 runs (115 atoms): 261 to 494 s each on 16 vCPUs (AMD EPYC).", "melt and quench of the insulator on the channel with PET-MAD, 10 runs (288 atoms): 838 to 5,578 s each on 16 vCPUs (AMD EPYC, Intel Xeon).", "r²SCAN relaxation of the stack in our DFT code, 10 runs (384 atoms): 232 to 477 s each on 16 vCPUs (AMD EPYC, Intel Xeon)."]}